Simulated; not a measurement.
{"formula": "Cu7PSe6", "space_group": "Pna2_1", "property": "spin–orbit splittings at the band edges", "method": {"name": "r²SCAN with spin–orbit coupling", "program": "dft", "known_error": "In our tests on 11 semiconductors with no atom heavier than tellurium, r²SCAN's split-off energies were typically 5% under the measured ones (in Carrier and Wei, arXiv:cond-mat/0403409), while its gaps are usually too narrow, and its spin splittings have had only one test against measurement (Sakano et al., arXiv:1205.3005)."}, "notes": ["The bands, and so the gap, were made self-consistent with spin–orbit coupling, with no atom moved.", "The remaining notes are on the crystal's structure and ground state.", "r²SCAN puts Cu's and Ag's filled d levels too high, so such a compound's gap is typically 0.6 to 1.1 eV too narrow, and can close."], "caution": "Some of these results are doubtful; see the notes after them.", "values": {"r²SCAN_gap_without_the_coupling_eV": 0.23, "r²SCAN_gap_with_the_coupling_eV": 0.22, "valence_top_at": "Γ", "conduction_bottom_at": "Γ", "valence_spin_splitting_meV": 0, "conduction_spin_splitting_meV": 6, "conduction_spin_splitting_coefficient_α_eV_Å": 0.17}, "structure": {"cell": {"a": 14.366, "b": 7.136, "c": 10.059}, "sites": [["Cu", "4a", 0.0391, 0.073, 0], ["Cu", "4a", 0.0585, 0.4499, 0.3356], ["Cu", "4a", 0.1168, 0.7088, 0.1833], ["Cu", "4a", 0.152, 0.0264, 0.2825], ["Cu", "4a", 0.2138, 0.7242, 0.6672], ["Cu", "4a", 0.2317, 0.411, 0.9656], ["Cu", "4a", 0.2342, 0.5446, 0.4261], ["P", "4a", 0.1272, 0.2479, 0.6676], ["Se", "4a", 0.0076, 0.2489, 0.5274], ["Se", "4a", 0.1113, 0.7672, 0.4202], ["Se", "4a", 0.12, 0.506, 0.7912], ["Se", "4a", 0.1287, 0.9947, 0.7937], ["Se", "4a", 0.1217, 0.2815, 0.1459], ["Se", "4a", 0.2531, 0.2467, 0.5397]], "relaxed_in": "r²SCAN", "starting_structure": "a measured one from the Crystallography Open Database"}, "ground_state": {"method": "r²SCAN", "program": "dft", "energy_above_hull_meV_per_atom": 66, "magnetic_order": "none"}, "notes_on_the_results": {"notes": ["r²SCAN's gap with the coupling, 0.22 eV, is well under HSE06's with spin–orbit coupling, 0.72, which can make the spin splittings many times too large.", "Without the coupling, the valence edge at Γ has three levels within 21 meV. With it, the second pair of levels there lies 1.8 meV lower than the first, and the third 72 meV lower. The closest fit to one threefold level has a split-off energy of 70 meV. That doesn't count as a value, since without the coupling another level lies only 155 meV beyond them, and may be among those pairs.", "Without the coupling, the conduction edge isn't a threefold level that lies clear of the other bands, so it gets no split-off energy.", "Spins at the valence edge: the band's two branches lie within 1 meV of each other. At Γ the level is fourfold, or nearly, so no one linear coefficient describes it. In the directions that were tried, a step of 0.004 Å⁻¹ parts the two levels nearest the gap as an α of up to 0.19 eV Å would, which doesn't count.", "Spins at the conduction edge: the band's two branches lie 5.9 meV apart. The edge lies 0.018 Å⁻¹ from Γ, where time reversal makes them meet, and under 1 meV lower than the band there. Near Γ they part by 2αk, with a linear coefficient α of 0.17 eV Å along [1 0 0], 0.13 along [0 1 0], and next to nothing at right angles to both. The spins circle round the point at right angles to k, in Rashba's pattern. Their component along any one axis makes up at most 63% of their squared length, with each direction of k weighted by its splitting squared. Rashba's pattern makes up 98% of the spins' squared length, with the same weights.", "The remaining notes are on the crystal's structure and ground state.", "Learned potentials relaxed some other structures of this formula and put them higher, and DFT didn't calculate them, so one may still be lower."]}, "run_times": {"this_property": ["r²SCAN+SOC single point with band energies (56 atoms, 16 k-points, with a search for the band edges over many further k-points): 23 min on 16 vCPUs (AMD EPYC)."]}}